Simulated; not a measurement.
{"material": "amorphous Si₈₀B₂₀ oxynitride with 29% N", "nominal_atomic_percent": {"B": 7.52, "N": 18.1, "O": 44.3, "Si": 30.08}, "how_its_cells_were_made": "The learned potential PET-MAD-S 1.6 cooled 6 melts of about 102 atoms (starting temperature 4300 to 4500 K) at 120 K/ps, with its pressure corrected to DFT's, to 45% of their starting temperature, and then to 300 K in a few ps. VASP, in r²SCAN+rVV10 without spin, then relaxed each glass's atoms and volume at 0 K. Springs kept the hot anions from pairing. So fast a quench leaves more disorder than a real glass has, and the composition may really crystallise or unmix.", "caution": "Some of these results are doubtful; see the notes after them.", "cell": "Number 2 of 6. One cell's values scatter about the glass's.", "atoms_in_the_cell": {"B": 7, "N": 19, "O": 44, "Si": 31}, "structure": {"method": "A learned potential's quench, last relaxed in r²SCAN+rVV10 by our DFT code.", "cubic_cell_side_angstrom": 11.153, "positions_angstrom": {"B": [[3.09, 5.56, 0.68], [9.92, 0.42, 3.5], [9.7, 3.51, 7.18], [9.04, 5.32, 0.99], [4.87, 4.38, 10.99], [2.99, 8.88, 7.57], [6.61, 3.28, 10.65]], "N": [[4.67, 2.62, 4.89], [4.82, 11.02, 3.86], [3.72, 4.19, 0.45], [11.11, 8.95, 4.88], [6.95, 1.12, 5.59], [4.07, 0.15, 9.49], [2.37, 8.08, 8.66], [7.06, 7.54, 9.93], [5.06, 8.91, 11.15], [0.49, 10.98, 0.73], [2.32, 8.68, 0.45], [1.01, 6.41, 9.89], [6.08, 4.58, 10.38], [4.38, 9.36, 7.53], [1.73, 5.23, 1.04], [9.35, 10.28, 3.07], [0.43, 7.05, 6.94], [6.85, 2.1, 11.02], [4.31, 0.84, 6.59]], "O": [[7.21, 0.2, 1.89], [5.68, 4.43, 2.93], [3.92, 6.61, 0.75], [9.12, 7.73, 3.42], [9.33, 1.22, 4.42], [4.15, 8.67, 2.54], [8.5, 5.32, 10.89], [3.04, 3.96, 3.05], [7.82, 5.81, 8.43], [6.74, 10.57, 10.62], [6.35, 0.05, 8.06], [10.32, 5.77, 1.08], [10.36, 4.72, 7.14], [6.32, 7.48, 7.17], [2.45, 5.45, 7.67], [0.16, 8.62, 2.19], [11.14, 0.91, 3.09], [1.49, 3.28, 8.77], [4.52, 0.04, 1.03], [4.59, 2.11, 2.33], [8.92, 6.9, 6.15], [8.26, 4.82, 1.99], [10.29, 5.69, 4.66], [9.12, 0.82, 0.3], [1.46, 2.42, 1.41], [9.98, 2.76, 8.28], [2.49, 0.36, 2.57], [0.15, 8.75, 10.6], [8.68, 8.6, 8.15], [0.13, 1.52, 10.04], [9.79, 10.54, 9.57], [2.22, 9.06, 6.46], [10.93, 4.06, 10.49], [6.68, 9.17, 3.31], [8.84, 3.08, 6.22], [7.65, 3.12, 3.88], [2.27, 3.03, 6.25], [7.52, 5.79, 4.23], [7.83, 8.91, 1.07], [4.87, 8.35, 5.0], [8.84, 10.99, 7.15], [4.06, 3.36, 7.76], [11.09, 9.63, 7.54], [6.71, 9.73, 6.04]], "Si": [[5.28, 0.98, 5.13], [9.64, 9.92, 8.09], [0.04, 2.95, 9.36], [8.2, 2.15, 5.05], [4.83, 10.6, 10.73], [5.12, 9.29, 3.7], [8.9, 6.58, 4.52], [6.75, 8.84, 11.01], [4.7, 11.02, 7.99], [2.49, 3.85, 7.67], [0.75, 9.31, 0.88], [7.28, 4.53, 3.25], [3.86, 8.26, 1.0], [10.47, 0.32, 10.7], [5.51, 8.7, 6.46], [7.52, 0.67, 0.37], [4.53, 3.35, 3.38], [3.82, 2.45, 6.37], [7.57, 7.44, 8.18], [0.6, 8.72, 6.33], [1.48, 6.63, 8.21], [1.09, 0.89, 1.94], [0.37, 5.43, 11.15], [10.33, 8.89, 3.48], [7.33, 5.86, 9.98], [7.29, 11.07, 6.75], [2.36, 3.73, 1.59], [1.58, 8.05, 10.16], [7.82, 9.91, 2.42], [10.39, 6.08, 6.27], [4.1, 0.57, 2.46]]}}, "density": {"method": "The volume that VASP's r²SCAN+rVV10 gave after the learned potential's quench.", "known_error": "It was 4% from the measured density (root mean square) in 45 oxide glasses and dense films.", "g_per_cm3": 2.29}, "thermal_conductivity": {"method": "Calculated by the harmonic theory of Allen and Feldman, in r²SCAN+rVV10 without spin, by our plane-wave PAW DFT code. That relaxed the cell's atoms again at its volume, to 0.003 eV/Å, and found its force constants by perturbation theory, at 500 eV and Γ. They were interpolated to 4×4×4 wavevectors, with the long-ranged forces of the Born charges. A mode's diffusivity sums its couplings to the others by the heat flux, and we gave that sum's delta function a Gaussian's standard deviation of 1.7 meV, which is four spacings of the lower half of the modes. The modes have Bose–Einstein statistics, and the structure is frozen at every temperature. Anharmonicity, the long free paths of sound waves, any electrons' heat and a film's interfaces are left out.", "known_error": "It usually reads low, and it failed its check on films. For about 55 bulk oxide glasses at room temperature, it gave a median 0.8 of the measured value, and 0.65 to 1.1 for eight in ten. About a quarter of those were measured as diffusivities, which we multiplied by our own heat capacities. For 19 oxide and nitride films the median was 0.8 too, but that range was 0.5 to 1.6, and it predicted the changes between one laboratory's films no better than assuming none. In–Zn and In–Ga–Zn oxides read 0.45 to 0.75, and no oxide of Hf or Zr could be checked. Other temperatures are nearly unchecked, and the cold values can be much lower still, as Si₃N₄'s was at 100 K.", "at_300_k_w_per_m_k": 0.958, "along_x_y_and_z_at_300_k_w_per_m_k": [0.956, 0.949, 0.971], "by_temperature_w_per_m_k": {"100 K": 0.437, "150 K": 0.634, "200 K": 0.775, "250 K": 0.88, "300 K": 0.958, "400 K": 1.07, "500 K": 1.14, "600 K": 1.18}}, "dielectric_response": {"method": "Perturbation theory in r²SCAN+rVV10 by our DFT code, on a shifted 2×2×2 mesh, with the ions' part from the harmonic modes at Γ. One soft mode can dominate that part in a cell.", "known_error": "These weren't themselves checked against measurements. In 356 oxide cells both constants were a median 2% above those of a method in VASP, whose static constant erred by about 25% against measured oxides. That one was 1.6 to 1.8 times too high for five of nine films with much La or Zr, and only 0.4 to 0.6 of the four highest measured constants, those of Nb₂O₅, SrTa₂O₆, LaLuO₃ and a bismuth borate.", "electronic_dielectric_constant": 2.55, "static_dielectric_constant": 4.75, "mean_born_charges_e": {"B": 2.1, "N": -2.02, "O": -1.71, "Si": 3.18}}, "notes_on_the_results": {"caution": ["In this cell, as last relaxed in r²SCAN+rVV10 by our DFT code, boron has only two neighbours within 2 Å at 2 of 7 sites. The learned potential's fast quench often leaves such atoms, which a real glass needn't have. In r²SCAN+rVV10, cells with them typically have a harmonic mode at 1,800 to 2,100 cm⁻¹, which cells without them lack."]}, "run_times": ["r²SCAN+rVV10 relaxation, perturbation theory with a field and Allen–Feldman sums in our DFT code (101 atoms): 411 s on 16 vCPUs (AMD EPYC)."]}